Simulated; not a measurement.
{"formula": "Mg3Rh3Bi", "space_group": "R-3m", "property": "electric field gradients and quadrupole couplings", "method": {"name": "r²SCAN", "program": "dft", "known_error": "In our tests on 74 crystals, 83 quadrupole couplings of various elements lay typically 10% from the measured ones, and within 25% four times in five, though small ones can be far off."}, "notes": ["The gradients are for atoms at rest. Vzz is the tensor's principal value of largest size. A coupling is the size of eQVzz/h, for the isotope's tabulated quadrupole moment Q (Stone, IAEA, INDC(NDS)-0833, 2021, and for Bi arXiv:2503.19488). The gradients are calculated with harder PAW data than usual, which can change the gradients at elements other than Bi by about a tenth.", "Spin–orbit coupling is left out, which can move the gradients at and beside Bi. In our tests it moved some heavy elements' by next to nothing, and Bi's in Bi₂Se₃ by over half."], "caution": "Some of these results are doubtful; see the notes after them.", "structure": {"cell": {"a": 8.907, "c": 5.408}, "sites": [["Mg", "9d", 0.5, 0, 0.5], ["Rh", "9e", 0.5, 0, 0], ["Bi", "3b", 0, 0, 0.5]], "relaxed_in": "r²SCAN", "starting_structure": "a calculated one from the Alexandria database"}, "values": {"sites": {"Mg": {"Vzz_1e21_V_per_m2": 2.53, "asymmetry": 0.39, "isotope": "25Mg", "quadrupole_coupling_size_MHz": 12.2, "highest_NQR_line_MHz": 3.55}, "Rh": {"Vzz_1e21_V_per_m2": -3.58, "asymmetry": 0.85}, "Bi": {"Vzz_1e21_V_per_m2": 15.6, "asymmetry": 0.0, "Vzz_axis": "along c", "isotope": "209Bi", "quadrupole_coupling_size_MHz": 159, "highest_NQR_line_MHz": 26.5}}}, "ground_state": {"method": "r²SCAN", "program": "dft", "energy_above_hull_meV_per_atom": 41, "magnetic_order": "none"}, "notes_on_the_results": {"notes": ["By Löwdin's projections, Bi's p orbital along the axis of Vzz holds 1.28 electrons, and the two across it 1.20 each on average. These counts move charge from anions to cations, so they compare only between sites with like neighbours, and to about 0.03 electron. In our tests an imbalance of under 0.2 electron followed the gradient poorly.", "At Mg and Rh, a coarser mesh of k-points may change the gradient by up to a quarter, or by 0.04 × 10²¹ V/m² where it is small.", "Where the asymmetry is near 1, Vzz's sign and axis say little."]}, "run_times": {"this_property": ["r²SCAN single point with electric field gradients (7 atoms, 15×15×15 k-mesh, 800 eV cutoff): 25 s on 16 vCPUs (AMD EPYC).", "r²SCAN single point with electric field gradients (7 atoms, 12×12×12 k-mesh, 800 eV cutoff): 39 s on 4 vCPUs (AMD EPYC).", "r²SCAN single point (7 atoms, 9×9×9 k-mesh): 16 s on 4 vCPUs (AMD EPYC).", "Together these used 10 vCPU-minutes."]}}